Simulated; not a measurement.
{"formula": "Y3Pt2AuIn3", "space_group": "P-62m", "property": "optical response and colour of a metal", "method": {"name": "r²SCAN", "program": "dft", "known_error": "In our tests on 21 metals, its reflectance near 633 nm missed the measured one by 4 percentage points in the median, but by 19 to 28 in copper, TiN and AuAl₂, and in an earlier test by 38 in VN."}, "notes": ["The spectrum is that of independent particles, without local fields or spin–orbit coupling. The free electrons' damping isn't calculated, but taken as 0.1 eV. The transitions between bands are smeared by 0.1 eV, and their lifetimes, which would smooth peaks and dips, are left out.", "A reflectance is a flat surface's at normal incidence, and the colour is that of its mirror reflection in daylight. They and ε are means over polarisations. The film is free-standing and has that mean ε, and the sunlight is AM1.5G. The sphere is far smaller than the wavelength, and a value for a range is a mean over photon energy. The dip is the lowest clear local minimum from 390 to 750 nm, and its place is only rough.", "The lowest plasmon is taken as the first energy at which ε₁ rises through zero with an ε₂ under 2, or under 5 if that zero is sharp. The strongest peak of energy loss can lie far higher. Over 8 eV ε₁ often grazes zero, so the plasmon can be many eV wide, and another zero could have counted. Its energy hasn't been tested against measurement."], "values": {"unscreened_plasma_energy_of_free_electrons_eV": 3.9, "least_unscreened_plasma_energy_over_polarisations_eV": 2.84, "polarisation_of_plasmon_and_onset": "along c", "lowest_plasmon_eV": 11.88, "interband_onset_eV": null, "reflectance_percent": {"450 nm": 49, "550 nm": 56, "633 nm": 52, "650 nm": 51}, "permittivity_at_633_nm": {"ε1": 6.2, "ε2": 23}, "dip_in_reflectance": {"wavelength_nm": 420, "reflectance_percent": 45}, "interband_ε2": {"0.5 eV": 18, "0.75 eV": 14, "1 eV": 17, "1.25 eV": 22, "1.5 eV": 33, "2 eV": 25, "3 eV": 14, "5 eV": 6.9}, "colour_CIELAB": {"L*": 79, "a*": -3, "b*": 6, "C*": 7}, "sunlight_absorbed_by_an_opaque_piece_percent": 45, "daylight_through_a_10_nm_film_percent": 21, "width_of_hyperbolic_range_eV": 0.0, "absorption_of_a_small_sphere_in_water_um2_per_um3": {"400 to 700 nm": 15, "700 to 1350 nm": 5.1}, "mean_interband_ε2_from_800_to_2500_nm": 20}, "structure": {"cell": {"a": 7.754, "c": 3.8}, "sites": [["Y", "3f", 0.4073, 0, 0], ["Pt", "2d", "1/3", "2/3", 0.5], ["Au", "1a", 0, 0, 0], ["In", "3g", 0.7312, 0, 0.5]], "relaxed_in": "r²SCAN", "starting_structure": "a calculated one from the Open Quantum Materials Database"}, "ground_state": {"method": "r²SCAN", "program": "dft", "energy_above_hull_meV_per_atom": 7, "magnetic_order": "none"}, "notes_on_the_results": {"notes": ["The free electrons' plasma energy is 3.90 eV (2.8 across c and 5.4 along c). The plasmon is given for light polarised along c, where the crystal conducts best. That polarisation's ε₁ first rises through zero at 1.10 eV, but with an ε₂ of 6.0 that is too damped to count as a plasmon. The lowest zero that is sharp, or has little loss, is the plasmon at 11.88 eV.", "Up to 8 eV, the mean ε₂ of the transitions between bands has a local peak of 35 at 1.4 eV. For light polarised along c, the ε₂ of the transitions between bands is already over 1 at 0.3 eV, the lowest energy that is looked at, so no onset is given. A clear window, in which it stays under 1 just above the plasmon, is looked for only where the plasmon lies under 5 eV.", "At 633 nm, depending on the polarisation, it reflects 55% across c and 46% along c, a contrast of 9 points.", "Between 0.5 and 5 eV, a small sphere of it in water absorbs with its most prominent peak at 1.07 eV, where its cross-section for each volume is 8.5 μm² per μm³ and ε is −3.3 + 5.7i for the polarisation that absorbs most. By 5 eV that cross-section has risen further, to 77. The sphere's plasmon needs ε₁ near −3.5 and a small ε₂.", "From 0.51 eV to 1.10 eV, ε₁ is negative for one polarisation and positive for another, and that is the widest of several such stretches. But to count as hyperbolic it has to be larger in size than ε₂ in both, and no such range is 0.05 eV wide. Within that stretch it comes nearest at 0.84 eV, where ε is 19 + 22i across c and −27 + 8.4i along c."]}, "run_times": {"this_property": ["r²SCAN single point with independent-particle optics (9 atoms, 432 k-points, 148 bands, k·p interpolation between the k-points): 2.1 min on 4 vCPUs (AMD EPYC)."]}}